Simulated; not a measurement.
{"formula": "Pd14AuSn", "space_group": "Amm2", "property": "magnetic ground state among collinear orders", "method": {"name": "r²SCAN", "program": "dft", "known_error": "On metals with no moment on V to Ni or in an f shell in our tests, it told rightly whether a magnet has a net moment or is an antiferromagnet in 4 of 7, gave moments to 7 of 18 that have no magnetic order, and made weak magnets' moments several times too large. Its competing phases and elements may have used any of our builds. Put on one zero, their energies agreed within 0.13 meV per atom in nine of ten, but about one magnetic run in fifty ended in another state."}, "notes": ["The moments are spins alone, and a site's is that within a sphere whose radius is about 0.4 of its atom's shortest bond.", "A label such as Pd1 counts that element's sites, in the structure's order.", "The values with spin–orbit coupling rest on a further run, with no atom moved and the spins started along c. All the others leave it out."], "caution": "Some of these results are doubtful; see the notes after them.", "structure": {"cell": {"a": 9.133, "b": 5.628, "c": 9.584}, "sites": [["Pd", "2a", 0, 0, 0], ["Pd", "2a", 0, 0, 0.4997], ["Pd", "4c", 0.2463, 0, 0.1685], ["Pd", "4c", 0.2491, 0, 0.6689], ["Pd", "4d", 0, 0.2497, 0.7497], ["Pd", "4e", 0.5, 0.2488, 0.0876], ["Pd", "8f", 0.2484, 0.2487, 0.9191], ["Au", "2b", 0.5, 0, 0.3371], ["Sn", "2b", 0.5, 0, 0.8374]], "relaxed_in": "r²SCAN", "starting_structure": "a calculated one from the Alexandria database"}, "values": {"magnetic_order": "ferromagnetic", "kind_of_order_is_decided_in_this_method": false, "net_moment_μB_per_formula_unit": 3.03, "magnetisation_T": 0.14, "site_moments_μB": {"Pd1": 0.33, "Pd2": 0.28, "Pd3": 0.25, "Pd4": 0.21, "Pd5": 0.36, "Pd6": 0.1, "Pd7": 0.19}, "spin_polarisation_at_fermi_level_percent": -56, "with_spin_orbit": {"sizes_of_spin_moments_μB": {"Pd": {"from": 0.08, "to": 0.31}}, "net_spin_moment_μB_per_formula_unit": 2.57}, "without_it_on_the_same_k_points": {"sizes_of_spin_moments_μB": {"Pd": {"from": 0.1, "to": 0.35}}, "net_spin_moment_μB_per_formula_unit": 3.01}, "list_of_orders": [{"order": "parallel spins", "energy_meV_per_magnetic_atom": 0}, {"order": "spins opposed in all of the Pd4–Pd4 pairs at 4.58 Å", "energy_meV_per_magnetic_atom": 1.4}, {"order": "no moments", "energy_meV_per_magnetic_atom": 5.3}]}, "ground_state": {"method": "r²SCAN", "program": "dft", "energy_above_hull_meV_per_atom": 40}, "notes_on_the_results": {"notes": ["By their coarse meshes of k-points, the list's energies can be several meV off.", "The polarisation is averaged over about 0.1 eV, and is negative since it favours the minority spin.", "The magnetic order is undecided, since the lowest states are too close to rank with confidence. One of them has opposed spins and no net moment, and the values are for another. DFT often gives a metal weak moments that the real one lacks, so this one's may not be real.", "This is the lowest state found from 42 collinear starts. The list's distances and energies, per magnetic atom, are from rougher runs with fewer k-points, on the structure relaxed from parallel spins. With the full k-points, and relaxed only where that promised a gain, the best other state lies 1.7 meV per magnetic atom higher. The atoms that count as magnetic here are 6/7 of the Pd."]}}